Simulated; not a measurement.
{"formula": "CaGeO3", "space_group": "P-1", "property": "point defect", "of": {"defect": "Cl on O's site", "site": ["O", "2i", 0.0905, 0.1015, 0.0964]}, "method": {"name": "r²SCAN supercell at one k-point, searched from several starting structures in PBEsol, relaxed in VASP, given its energies by single points in our DFT code, corrected for its size, and set against HSE06's band edges", "program": "VASP 6.6.1 for the supercells' structures, with our DFT code for their energies, our DFT code for the band edges and the permittivity, and pydefect 0.10.1 for the correction", "known_error": "Twenty donors' levels were 0.15 eV from measured ones on average, but the seven deeper than 0.1 eV were 0.4 off and the worst 1.4; formation energies were 0.5 eV off for Schottky and Frenkel pairs, nearly all in halides, and a like calculation of neutral oxygen vacancies was 0.8 eV off. All those tests but the oxygen vacancies' had VASP's energies for the supercells, and not our DFT code's. The cells weren't relaxed again in our DFT code, which would usually change the energies only slightly. A capture's relaxation and emission peak are more sensitive to that."}, "notes": ["The remaining notes are on the crystal's structure and ground state.", "A crystal with this formula and space group has been made, but this one began from another, predicted structure, and needn't have the same arrangement of atoms.", "The gap in r²SCAN is typically 20 to 30% too narrow, by our tests."], "caution": "Some of these results are doubtful; see the notes after them.", "structure": {"cell": {"a": 6.835, "b": 6.846, "c": 9.399, "alpha": 84.84, "beta": 70.65, "gamma": 77.32}, "sites": [["Ca", "2i", 0.0652, 0.4325, 0.1678], ["Ca", "2i", 0.2436, 0.2746, 0.4924], ["Ca", "2i", 0.2821, 0.8932, 0.8681], ["Ge", "2i", 0.1505, 0.9091, 0.2162], ["Ge", "2i", 0.2781, 0.7748, 0.4965], ["Ge", "2i", 0.4786, 0.4427, 0.8093], ["O", "2i", 0.0288, 0.2451, 0.7408], ["O", "2i", 0.0905, 0.1015, 0.0964], ["O", "2i", 0.0947, 0.6247, 0.5651], ["O", "2i", 0.1984, 0.9793, 0.3776], ["O", "2i", 0.2246, 0.5455, 0.9171], ["O", "2i", 0.3617, 0.8837, 0.6165], ["O", "2i", 0.3737, 0.3717, 0.2286], ["O", "2i", 0.4096, 0.7788, 0.104], ["O", "2i", 0.4803, 0.358, 0.634]], "relaxed_in": "r²SCAN", "starting_structure": "a calculated one from the Alexandria database"}, "values": {"host_band_gap_eV": 5.22, "stable_charges": [1, -1], "transition_levels": [{"charges": "+1/-1", "above_valence_band_eV": 3.68, "below_conduction_band_eV": 1.54}], "formation_energy_with_fermi_level_at_valence_band_top_eV": {"+1": -1.44, "0": 2.69, "-1": 5.93}, "formation_energy_with_fermi_level_in_mid_gap_eV": 1.17, "growth_for_these_energies": {"favours_the_defect": "most", "chemical_potentials_from_elements_at_0_K_eV": {"Cl": -2.03, "O": -2.82}, "in_equilibrium_with": ["the phases into which the crystal would decompose, in its place", "elemental Ge", "solid Ca₂GeO₄ from the Materials Project", "solid CaCl₂ from the Materials Project"]}, "capture_of_a_carrier": {"charge_before": -1, "captures": "hole", "zero_phonon_line_eV": 3.24, "relaxation_energy_eV": 1.4, "mean_phonon_energy_meV": 45, "huang_rhys_factor": 31.1, "classical_barrier_to_nonradiative_capture_eV": 0.6, "emission_peak_if_radiative_eV": 1.84, "emission_width_at_300_K_eV": 0.71}}, "ground_state": {"method": "r²SCAN", "program": "our DFT code", "energy_above_hull_meV_per_atom": 21, "magnetic_order": "none"}, "notes_on_the_results": {"notes": ["Charges from +1 to −1 were calculated, in a supercell of 90 atoms whose images lie 10.7 Å apart. There, at one mean-value k-point, away from Γ, VASP relaxed 13 defect structures with PBEsol, and then, with r²SCAN, the best at each charge that the defect held. A relaxation stops, often at its first step in the second functional, once it is predicted to gain under 4 meV more in the first or 8 meV in the second, and that gain is counted. One that runs out of steps may have up to 50 meV left. The size correction (after Kumagai and Oba) uses a static permittivity of 8.3 to 14.5 by axis. Of three sites it is on the one that is lowest at a charge of +1, by 0.01 and 0.82 eV in PBEsol. Its other charges were started only there, and on another site its levels may differ. Of the nine sites that O has, only three were calculated.", "Aligned by the mean electrostatic potential, HSE06's valence-band top lies 0.78 eV below r²SCAN's, and its conduction-band bottom 0.32 eV above r²SCAN's, whose gap is 4.13 eV with the supercell's settings. Unless it is said below, a deep level stays put while those edges move, so its depth changes by that edge's shift.", "The formation energies and levels are from single points in our DFT code with r²SCAN, at the same k-point, on the structures that VASP relaxed: the perfect cell's and the defect's at charges of +1, 0 and −1. The elements' energies are our DFT code's too, as the chemical potentials are. The structures, the spins, the orbitals that decide which states count and the relaxation that follows a capture are VASP's. So are r²SCAN's own gap and band edges above, and the energy by which the perfect crystal traps a carrier, which therefore compares only roughly with the energies here.", "The level (+1/−1) takes more than one electron at once (negative U), and there the charge 0 lies 0.45 eV higher.", "At a charge of +1, it has 1 Ge at 2.18 Å and 3 Ca at 2.64 to 3.13 Å, where O had 1 Ge at 1.72 Å and 3 Ca at 2.38 to 2.49 Å, and lies 0.3 Å off the site. At a charge of −1, it has 3 Ca at 2.54 to 2.83 Å, 1 Ge at 2.66 Å and 5 O at 2.74 to 3.04 Å, where O had 1 Ge at 1.72 Å, 3 Ca at 2.38 to 2.49 Å and 1 O at 2.89 Å (of which 1 Ca is now 3.86 Å away and 1 Ge is now 3.19 Å away), and lies 1.8 Å off the site.", "These energies put the crystal 12 meV per atom above its competing phases of other formulas, which is within the functional's error, so it is taken as level with them, which narrows the chemical potentials' range or fixes them.", "At a charge of −1 the defect can capture a hole from the valence-band top, which frees 3.24 eV. The atoms then move, by 5.9 amu^½ Å in mass-weighted distance, and give 1.40 eV to phonons, so the emission peaks at 1.84 eV. Of that relaxation, 0.38 eV is the correction for the cell's size, mostly for the ions' polarisation beyond it. The motion and its forces are only those within the cell. By the forces that set off that motion, the phonons' mean energy is 45 meV, and so the Huang–Rhys factor is 31. That makes the band 0.59 eV wide at half its height in the cold, and 0.71 eV at 300 K. The two states' parabolas cross 0.60 eV up, which is the classical barrier to capture without light. Any error in HSE06's gap passes into these energies. This capture is at the level (0/−1), 3.24 eV above the valence-band top and 1.99 eV below the conduction-band bottom. That isn't among the levels above, since the state at a charge of 0 misses being stable by 0.45 eV where it comes nearest. In that state, with one unpaired electron and 59% of the atoms' spin on one Ge and one Cl, it has 2 Ca at 2.54 to 2.66 Å, 1 Ge at 2.62 Å and 5 O at 2.84 to 3.08 Å, where O had 1 Ge at 1.72 Å, 3 Ca at 2.38 to 2.49 Å and 2 O at 2.76 to 2.89 Å (of which 1 Ca is now 3.39 Å away), and lies 1.1 Å off the site. Stiff modes rule the phonons' mean energy, so the Huang–Rhys factor is a lower bound. The hole is taken from its band's edge, though by this method it first traps itself in this crystal, by 1.03 eV, which would lower the zero-phonon line by as much. In our tests in GaN, this method's emission peaks were 0.15 to 0.9 eV too low.", "Cl₂ and O₂ are taken as no richer than at 1000 K and 1 bar, and all else is at 0 K. With the Fermi level less than 1.44 eV above the valence-band top its energy is below zero, so it would form until it had pushed the Fermi level back. The supercell's shape and volume were held, and the strain around this Cl reaches its images, so the formation energies may be too high or too low.", "Only the nearest neighbours are listed, so longer bonds may be left out. HSE06 often makes so wide a gap too narrow, by a few tenths of an eV or, in the widest, by over 2 eV, so levels may lie further from one edge or both than is given, and one just inside the true gap may be missed. The edges' error also passes into the formation energies of charged states, and of those with a shallow or localised carrier.", "The remaining notes are on the crystal's structure and ground state.", "The crystal lies 21 meV per atom above another structure of this formula, one from the Materials Project in space group I4_1/a."]}, "run_times": {"this_property": ["Our DFT code, r²SCAN single point (30 atoms, 24 k-points): 34 s on 4 vCPUs (Intel Xeon).", "Our DFT code, HSE06 single point with band energies (30 atoms, 18 k-points, bands at 3 k-points): 4.2 min on 16 vCPUs (Intel Xeon).", "Our DFT code, r²SCAN single point with band energies (30 atoms, 60 k-points, bands at 4 k-points): 9 s on 16 vCPUs (AMD EPYC).", "Our DFT code, r²SCAN DFPT Γ-point phonons, permittivity and Born charges with their ground state (30 atoms, 24 k-points, further k-points of its own for the field's response): 79 s on 16 vCPUs (AMD EPYC).", "pydefect, finite-size charge corrections, 13 runs: 2 to 3 s each on 4 vCPUs (AMD EPYC), summing to 30 s.", "Our DFT code, r²SCAN single point, 4 runs (90 atoms, 1 k-point): from 31 s to 73 s (charged cell) on 4 vCPUs (Intel Xeon), summing to 3.3 min.", "Its runs, timed or not, include those on the perfect crystal, and any on an element, but not those behind its hull of competing phases."]}}